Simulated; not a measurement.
{"formula": "NiCo2Se4", "space_group": "C2/m", "property": "orbital make-up of the electronic states", "method": {"name": "r²SCAN, with Löwdin's projections of the states", "program": "our DFT code", "known_error": "In our tests on 61 crystals, our DFT code and VASP agreed within 0.05 eV on a centre and 1 point on a share nine times in ten, but another choice of orbitals often changes a share by 10 to 60% of itself, and typically moves a centre by 0.1 eV, or by 0.3 for an early metal's d and 0.7 for a metal's p."}, "notes": ["Our DFT code projects the states on free atoms' orbitals, made orthogonal by Löwdin's method, and our own script averages over energy, so counts and shares are approximate.", "A shell's centre is the mean energy of the middle 80% of its filled states, over all its element's atoms, and its marks are the means around their 10% and 90% points. Its count includes its share of the bonds, so a formally empty shell has one too.", "Energies are from the Fermi level, and states are counted down to −12 eV, or −17 for Se 4p. A shell may have gaps between its marks, so its centre is a mean and needn't be a level. Weight in a distant band can pull a mark far out, and the centre too.", "Densities of states are of both spins, and are converged to about 5%, except beside narrow peaks and in dips. Those at the Fermi level are averaged over about 0.1 eV, so beside a steep edge they take in its tail.", "The rest of the states lies in shells that aren't named, such as most elements' outer s, or in no orbital, as between the atoms. Most metals' empty p shells aren't projected on, so their neighbours' counts and shares take in part of that weight.", "These states are calculated without spin–orbit coupling, which would split Se 4p.", "The remaining notes are on the crystal's structure and ground state.", "A real form can lie above another if it is made at high pressure or temperature. DFT can also misrank two forms, as r²SCAN puts rutile above anatase, and hcp Co above bcc.", "Without a U, r²SCAN can turn an insulating sulfide or selenide with moments into a metal, as r²SCAN did GaV₄S₈ in our tests, though most such metals had no gap in HSE06 either.", "r²SCAN can give a metal moments that are too large, or that the real one lacks, and can choose the wrong order."], "structure": {"cell": {"a": 12.308, "b": 3.555, "c": 6.126, "beta": 119.36}, "sites": [["Ni", "2a", 0, 0, 0], ["Co", "4i", 0.2584, 0, 0.2726], ["Se", "4i", 0.1308, 0, 0.4615], ["Se", "4i", 0.364, 0, 0.0274]], "relaxed_in": "r²SCAN", "starting_structure": "a calculated one from the Materials Project"}, "values": {"filled_shells": {"Ni 3d": {"electrons_per_atom": 8.7, "centre_eV": -2.48, "lower_mark_eV": -4.4, "upper_mark_eV": -1.0}, "Co 3d": {"electrons_per_atom": 7.8, "centre_eV": -1.89, "lower_mark_eV": -4.1, "upper_mark_eV": -0.8}, "Se 4p": {"electrons_per_atom": 4.5, "centre_eV": -4.08, "lower_mark_eV": -6.4, "upper_mark_eV": -1.1}}, "states_at_the_fermi_level_per_eV_per_atom": 0.33, "mean_states_per_eV_per_atom_in_ranges_from_the_fermi_level": {"−1.5 to 0 eV": 1.14, "−0.3 to 0 eV": 0.33, "0 to 0.3 eV": 0.29, "0 to 1.5 eV": 0.55}, "shares_at_the_fermi_level_percent": {"Se 4p": 39, "Co 3d": 32, "Ni 3d": 25, "the rest": 5}, "states_at_the_fermi_level_per_eV_per_atom_of_its_element": {"Ni 3d": 0.58, "Co 3d": 0.37, "Se 4p": 0.23}}, "ground_state": {"method": "r²SCAN", "program": "our DFT code", "energy_above_hull_meV_per_atom": 53, "magnetic_order": "antiferromagnetic"}, "notes_on_the_results": {"notes": ["Within 1.5 eV of the Fermi level the density of states, per eV and atom and averaged over about 0.1 eV, is highest (2.33) at −1.35 eV. It stays above half of that from −1.98 to −0.78 eV. Within 1.5 eV of the Fermi level it is lowest (0.27) at +0.20 eV.", "The remaining notes are on the crystal's structure and ground state.", "The crystal lies 53 meV per atom above another structure of this formula, one built by analogy with a form of NiCo₂S₄, in space group Fd-3m."]}, "run_times": {"this_property": ["Our DFT code, r²SCAN single point with density of states (14 atoms, 240 k-points, 1,254-point k-mesh for the density of states, spin-polarised): 2.3 min on 16 vCPUs (AMD EPYC)."]}}